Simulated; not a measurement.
{"formula": "LiSbF4", "space_group": "P2_13", "property": "Seebeck coefficient against doping and temperature", "of": {"carriers": "holes"}, "method": {"name": "Boltzmann equation at a constant relaxation time, on r²SCAN's bands with spin–orbit coupling", "program": "The DFT code and BoltzTraP2 26.3.1", "known_error": "In our only tests with gaps over 1 eV in r²SCAN, on three oxides and TiCoSb, whose gaps reach 2.2 eV, it fell short of all 14 measured coefficients, typically by a third."}, "notes": ["BoltzTraP2 interpolated the bands from 46 k-points that symmetry leaves distinct, and misses further points near the edges by about 2 meV.", "Each mass is that of one parabolic band with as many holes and the same conductivity or Seebeck coefficient.", "While one sign of carrier conducts, the coefficient depends on how the relaxation time changes with energy, and not on its length. The second set of values has scattering in proportion to the density of states, which in doped crystals missed measurements by more, nearly always falling short, and sometimes had the wrong sign.", "Doping only moves the Fermi level in the static crystal's bands, which is crude at 10²¹ per cm³. Phonon drag and polarons are left out, and whether the crystal can be so doped or so heated isn't calculated.", "The remaining notes are on the crystal's structure and ground state.", "The gap of a halide in r²SCAN is typically 25 to 35% too narrow, by our tests."], "caution": "Some of these results are doubtful; see the notes after them.", "structure": {"cell": {"a": 6.845}, "sites": [["Li", "4a", 0.0837, 0.0837, 0.0837], ["Sb", "4a", 0.3999, 0.3999, 0.3999], ["F", "4a", 0.928, 0.928, 0.928], ["F", "12b", 0.039, 0.6252, 0.1806]], "relaxed_in": "r²SCAN", "starting_structure": "a calculated one from the Materials Project"}, "values": {"net_doping_per_cm3": [1e+18, 1e+19, 1e+20, 1e+21], "seebeck_coefficient_microvolt_per_K": {"300 K": [810, 612, 413, 211], "600 K": [830, 632, 433, 230], "900 K": [850, 652, 453, 252]}, "seebeck_coefficient_with_scattering_by_density_of_states_microvolt_per_K": {"300 K": [816, 618, 419, 218], "600 K": [885, 688, 489, 292], "900 K": [928, 731, 532, 335]}, "conductivity_over_relaxation_time_1e18_per_ohm_m_s": {"300 K": [0.0026, 0.026, 0.26, 2.5], "600 K": [0.002, 0.02, 0.2, 1.9], "900 K": [0.0016, 0.016, 0.16, 1.6]}, "fermi_level_below_the_valence_band_top_eV": {"300 K": [-0.2, -0.14, -0.08, -0.01], "600 K": [-0.43, -0.31, -0.19, -0.06], "900 K": [-0.67, -0.49, -0.31, -0.12]}, "conductivity_mass_in_electron_masses": {"300 K": [11, 11, 11, 11], "600 K": [14, 14, 14, 15], "900 K": [17, 17, 17, 18]}, "seebeck_mass_in_electron_masses": {"300 K": [12, 12, 12, 11], "600 K": [6.8, 6.8, 6.7, 6.2], "900 K": [5.3, 5.3, 5.2, 5.0]}, "highest_power_factor_over_relaxation_time_1e10_W_per_m_K2_s": {"300 K": 11, "600 K": 10, "900 K": 10}, "doping_at_that_power_factor_per_cm3": {"300 K": 1e+21, "600 K": 1e+21, "900 K": 1e+21}, "seebeck_coefficient_at_that_power_factor_microvolt_per_K": {"300 K": 211, "600 K": 230, "900 K": 252}, "gap_of_these_bands_eV": 5.71}, "ground_state": {"method": "r²SCAN", "program": "dft", "energy_above_hull_meV_per_atom": 0, "magnetic_order": "none"}, "notes_on_the_results": {"notes": ["The holes are so heavy that they may hop rather than move in bands, which the calculation assumes.", "The bands have a gap of 5.71 eV, against a gap of 5.80 eV without spin–orbit coupling.", "Within 0.3 eV of their top, the valence bands have maxima at X (one valley), at X (3 valleys, 0.03 eV lower), at Γ (one valley, 0.12 eV lower) and at R (one valley, 0.29 eV lower). Valleys with a barrier of under 15 meV between them count as one.", "The highest power factor is sought among the dopings of 10¹⁷ to 10²¹ per cm³ that give the coefficient the carriers' own sign, and leave the Fermi level within 0.5 eV of the gap. At 300, 600 and 900 K it is still rising at one of those limits.", "The remaining notes are on the crystal's structure and ground state.", "Learned potentials relaxed some other structures of this formula and put them higher, and DFT didn't calculate them, so one may still be lower."]}, "run_times": {"this_property": ["r²SCAN+SOC single point with band energies, 3 runs (24 atoms, 32 k-points): from 10 s (bands at 15 k-points) to 91 s (bands at 69 k-points) on 16 vCPUs, summing to 1.9 min.", "BoltzTraP2, band interpolation and Boltzmann transport (24 atoms, 18 bands, 46 irreducible k-points): 4 s on 4 vCPUs (AMD EPYC).", "BoltzTraP2, band interpolation and search for valleys (24 atoms, 18 bands, 46 irreducible k-points): 3 s on 4 vCPUs (AMD EPYC).", "Together these used 32 vCPU-minutes."]}}